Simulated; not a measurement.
{"subject": "Segregation of Mo in place of Ru to the Σ5 (310)[001] symmetric tilt boundary of RuAl (CsCl type)", "series": ["Guests in place of Ru at the Σ5 (310)[001] symmetric tilt boundary of RuAl (CsCl type), in which the guest changes", "Mo in place of Ru at the grain boundaries of RuAl (CsCl type), in which the boundary changes"], "method": "Plane-wave PAW r²SCAN, at a cutoff of 450 eV, with no spin–orbit coupling, zero-point energy or entropy. The periodic cell has 156 sites and one guest for every 0.84 nm² of the boundary, 8.9 Å from its images. Its size is fixed, and its second boundary, whose atoms are held, is 12.5 Å away. The learned potential PET-MAD proposed forms at the boundary from 50 starts. r²SCAN relaxed 7 of those forms, mostly the likeliest to be lowest. The perfect crystal, in a cell of 128 sites, was searched likewise. Throughout, the perfect crystal included, the guest replaces one Ru atom. It may prefer another sort of site, which isn't compared here. A guest beside a vacancy wasn't tried, and a large one may lie lower there. Relaxations ran to 0.015 eV/Å, looser than the program's default, on 4 k-points with a Gaussian smearing of 0.25 eV. Each energy is a single point on 26 k-points, at a smearing of 0.15 eV, with a search for lower electronic states, extrapolated to no smearing. In those the program solves a few k-points and interpolates to the rest, which isn't its default, and the search's trials take a coarser mesh. The other cells' meshes are about as dense. The other methods are such single points on r²SCAN's lowest structures, scaled to their own volume of RuAl: PBEsol (360 eV, lengths × 0.9975) and RPBE (360 eV, lengths × 1.0131). Neighbours are an element's atoms up to 1.25 times as far as its nearest. A segregation energy is a form's energy less that of the guest's lowest form in the perfect crystal, so a negative one means that the boundary binds it. Whether the guest would dissolve or precipitate isn't tested.", "known_errors": "In our tests on 6 cases in conducting compounds, twice the area moved the lowest segregation energy by 0.03 eV on average (3% of the mean size, and at most 0.05 eV), and the change in the work of separation by 0.02 eV on average (2% of the mean size, and at most 0.03 eV). Harder searches on other potentials found a form over 0.05 eV lower, in the bulk or at the boundary, in 1 of 20 random cases, and on the faces in 1 of 20. The wider cells were of NiAl, RuAl and TiN, the searches were in those, ZrN and TaN, and neither had a silicide or an antisite.", "lab_check": "Too few measurements could be compared to pass or fail our segregation energies in conducting compounds. Against the only one, a loosely measured free energy in NiAl, r²SCAN bound the guest too strongly, by 438% of the measured size.", "clean_boundary": {"method": "r²SCAN", "crystal": "CsCl type", "sigma": 5, "disorientation_deg": 36.87, "energy_J_m2": 1.424, "excess_volume_A": 0.25, "work_of_separation_J_m2": 3.66, "roomiest_hole_radius_A": 2.05, "roomiest_hole_radius_in_the_bulk_A": 1.67, "repeat_in_coincidence_cells": 1, "found_by": "A search of 759 trials on interatomic potentials, ranked by the learned PET-MAD, varied the grains' slide, the boundary's number of atoms and its repeat, at the crystal's composition. r²SCAN relaxed the lowest candidates, and this is the lowest of those that ended soundly, or the simplest that ties with it."}, "in_the_perfect_crystal": [{"form": "in place of Ru", "r²SCAN": {"site_without_the_guest": {"neighbours": "8 Al at a mean 2.58 Å and 6 Ru at a mean 2.98 Å", "Voronoi_volume_A3": 13.3}, "guest_to_neighbours_A": {"Ru": [2.6, 2.7, 2.88, 2.9, 3.03, 3.09], "Al": [2.66, 2.66, 2.72, 2.72, 2.74, 2.75, 2.79, 2.8]}, "guest_Voronoi_volume_A3": 14.2, "largest_move_of_the_host_A": 0.23, "guest_Bader_charge_e": -0.12, "guest_Hirshfeld_moment_muB": 0.0}, "PBEsol": {"guest_Hirshfeld_moment_muB": 0.0}, "RPBE": {"guest_Hirshfeld_moment_muB": 0.0}}], "at_the_boundary": [{"form": "in place of Ru, 0.3 Å from the plane (the roomiest site)", "such_places_per_nm2": 3.55, "r²SCAN": {"site_without_the_guest": {"neighbours": "3 Al at a mean 2.52 Å and 6 Ru at a mean 2.77 Å", "Voronoi_volume_A3": 15.1}, "guest_to_neighbours_A": {"Ru": [2.49, 2.49, 2.71, 2.71, 2.96, 2.96], "Al": [2.53, 2.62, 2.76, 3.02]}, "guest_Voronoi_volume_A3": 15.3, "largest_move_of_the_host_A": 0.09, "guest_Bader_charge_e": 0.16, "guest_Hirshfeld_moment_muB": 0.0, "segregation_energy_eV": -1.17}, "PBEsol": {"guest_Hirshfeld_moment_muB": 0.0}, "RPBE": {"guest_Hirshfeld_moment_muB": 0.0}}, {"form": "in place of Ru, 0.6 Å from the plane", "such_places_per_nm2": 3.55, "r²SCAN": {"site_without_the_guest": {"neighbours": "8 Al at a mean 2.77 Å and 7 Ru at a mean 3.01 Å", "Voronoi_volume_A3": 14.9}, "guest_to_neighbours_A": {"Al": [2.65, 2.65, 2.75, 2.75, 2.77, 2.77, 3.11, 3.11], "Ru": [2.68, 2.69, 2.97, 2.97, 2.99, 3.24, 3.33]}, "guest_Voronoi_volume_A3": 15.3, "largest_move_of_the_host_A": 0.11, "guest_Bader_charge_e": -0.12, "guest_Hirshfeld_moment_muB": 0.69, "segregation_energy_eV": -0.59}}, {"form": "in place of Ru, 1.7 Å from the plane", "such_places_per_nm2": 3.55, "r²SCAN": {"site_without_the_guest": {"neighbours": "6 Al at a mean 2.57 Å and 7 Ru at a mean 2.86 Å", "Voronoi_volume_A3": 13.3}, "guest_to_neighbours_A": {"Ru": [2.48, 2.48, 2.85, 2.98, 3.0, 3.0, 3.03], "Al": [2.62, 2.62, 2.64, 2.64, 2.78, 2.78]}, "guest_Voronoi_volume_A3": 13.9, "largest_move_of_the_host_A": 0.14, "guest_Bader_charge_e": -0.21, "guest_Hirshfeld_moment_muB": 0.39, "segregation_energy_eV": -0.32}}, {"form": "in place of Ru, 1.2 Å from the plane", "such_places_per_nm2": 3.55, "r²SCAN": {"site_without_the_guest": {"neighbours": "8 Al at a mean 2.61 Å and 7 Ru at a mean 3.18 Å", "Voronoi_volume_A3": 14.3}, "guest_to_neighbours_A": {"Al": [2.58, 2.58, 2.63, 2.63, 2.78, 2.78, 2.89, 2.89], "Ru": [2.92, 2.92, 2.99, 2.99, 3.24, 3.26, 3.33]}, "guest_Voronoi_volume_A3": 15.1, "largest_move_of_the_host_A": 0.16, "guest_Bader_charge_e": -0.73, "guest_Hirshfeld_moment_muB": 0.0, "segregation_energy_eV": 0.02}}, {"form": "in place of Ru, 3.2 Å from the plane", "such_places_per_nm2": 3.55, "r²SCAN": {"site_without_the_guest": {"neighbours": "8 Al at a mean 2.58 Å and 7 Ru at a mean 3.12 Å", "Voronoi_volume_A3": 13.7}, "guest_to_neighbours_A": {"Al": [2.59, 2.59, 2.67, 2.67, 2.75, 2.75, 2.83, 2.83], "Ru": [2.65, 2.95, 2.95, 3.15, 3.16, 3.2, 3.22]}, "guest_Voronoi_volume_A3": 14.8, "largest_move_of_the_host_A": 0.26, "guest_Bader_charge_e": -0.29, "guest_Hirshfeld_moment_muB": 0.0, "segregation_energy_eV": 0.38}}, {"form": "in place of Ru, 2.5 Å from the plane", "such_places_per_nm2": 3.55, "r²SCAN": {"site_without_the_guest": {"neighbours": "8 Al at a mean 2.58 Å and 5 Ru at a mean 3.04 Å", "Voronoi_volume_A3": 13.9}, "guest_off_that_site_A": 0.39, "guest_to_neighbours_A": {"Al": [2.55, 2.55, 2.55, 2.55, 2.83, 2.83, 2.88, 2.88], "Ru": [3.02, 3.02, 3.07, 3.11, 3.45, 3.45, 3.77]}, "guest_Voronoi_volume_A3": 15.2, "largest_move_of_the_host_A": 0.19, "guest_Bader_charge_e": -1.05, "guest_Hirshfeld_moment_muB": 0.0, "segregation_energy_eV": 0.48}}, {"form": "in place of Ru, 2.3 Å from the plane (the tightest site)", "such_places_per_nm2": 3.55, "r²SCAN": {"site_without_the_guest": {"neighbours": "8 Al at a mean 2.52 Å and 6 Ru at a mean 3.07 Å", "Voronoi_volume_A3": 12.7}, "guest_off_that_site_A": 0.31, "guest_to_neighbours_A": {"Ru": [2.38], "Al": [2.58, 2.58, 2.63, 2.63, 2.65, 2.65, 2.67, 2.67]}, "guest_Voronoi_volume_A3": 13.4, "largest_move_of_the_host_A": 0.22, "guest_Bader_charge_e": -0.9, "guest_Hirshfeld_moment_muB": 0.35, "segregation_energy_eV": 0.59}}], "lowest_form": {"segregation_energy_eV": {"r²SCAN": -1.17, "PBEsol": -1.24, "RPBE": -1.13}, "agreement": "The methods agree on the sign. In r²SCAN, PBEsol and RPBE the boundary binds the guest. They span 0.11 eV, or 9% of the largest."}, "cohesion": {"method": "The cell is parted at the weakest cut that was found for the clean boundary (others may be as weak) by 13 Å of vacuum, with a dipole correction, and relaxed. The change in the work of separation is the guest's energy on the faces less that in its lowest form at the boundary (Rice and Wang's measure), so a positive one strengthens it and a negative one embrittles it. This is ideal brittle parting, with no plasticity, and it matters only as far as the guest gathers there. r²SCAN relaxed 2 of the potential's forms on the faces.", "lab_check": "Too few measurements could be compared to pass or fail our changes to cohesion in conducting compounds. r²SCAN had the right sign for 0 of 2 guests that mechanical tests find to strengthen NiAl's boundaries, or for 2 of 2 with the guest left where the cut finds it. No other compound was checked.", "doubts": ["Some of these results are doubtful; see the notes after them."], "with_the_guest_in_its_lowest_form_on_or_just_under_either_face": {"form": "in place of Ru, in the outermost plane of a face that ends in Ru", "r²SCAN": {"site_without_the_guest": {"neighbours": "6 Ru at a mean 2.68 Å and 2 Al at a mean 2.99 Å"}, "guest_to_neighbours_A": {"Ru": [2.43, 2.43, 2.52, 2.52, 3.02, 3.02], "Al": [3.01, 3.04]}, "largest_move_of_the_host_A": 0.06, "guest_Bader_charge_e": 0.55, "guest_Hirshfeld_moment_muB": 0.0, "change_in_work_function_eV": -0.14, "segregation_energy_eV": -1.43}, "PBEsol": {"guest_Hirshfeld_moment_muB": 0.0}, "RPBE": {"guest_Hirshfeld_moment_muB": 0.0}, "change_in_work_of_separation_eV_per_guest": {"r²SCAN": -0.26, "PBEsol": -0.26, "RPBE": -0.19}, "at_this_coverage": {"r²SCAN": {"J_m2": -0.05, "percent_of_the_clean_work": -1.3}}, "agreement": "The methods agree on the sign. In r²SCAN, PBEsol and RPBE it lowers the work of separation of the boundary. They span 0.07 eV, or 27% of the largest."}, "with_the_guest_left_where_that_cut_finds_it": "the same form", "notes_on_the_results": {"doubts": ["In r²SCAN, PBEsol and RPBE, on the faces, the cell without the guest is magnetic, and the guest can change its moments."]}}, "structure": {"about": "The lowest form at the boundary, relaxed in r²SCAN, in Å, from the guest outwards. The boundary is normal to z.", "cell": [[8.949, 0.0, 0.0], [0.0, 9.433, 0.0], [0.0, 0.0, 25.033]], "atoms": "Mo 0.00 0.00 0.00; Ru 1.49 0.69 1.88; Ru -1.49 0.69 1.88; Al 0.00 -2.10 -1.41; Al 0.00 1.09 -2.38; Ru 1.48 -2.15 0.73; Ru -1.48 -2.15 0.73; Al 0.00 2.56 1.02; Ru 2.95 0.07 -0.18; Ru -2.95 0.07 -0.18; Al 0.00 -1.18 2.77; Ru -1.50 2.75 -1.04; Ru 1.49 2.75 -1.04; Ru -1.49 -0.87 -3.02; Ru 1.49 -0.87 -3.03; Al -2.99 -2.04 -1.36; Al 2.99 -2.04 -1.36; Al 2.99 1.09 -2.38; Al -2.99 1.09 -2.38; Al 2.99 2.48 1.00; Al -2.99 2.48 1.00; Al 0.00 1.78 3.79; Al 2.99 -1.18 2.76; Al -2.99 -1.18 2.76; Al 0.00 -3.85 2.10; Al 0.00 -4.63 -0.44; Ru 1.50 -3.82 -2.21; Ru -1.50 -3.82 -2.21; Ru -1.50 3.62 2.71; Ru 1.50 3.62 2.71; Ru 1.49 1.97 -4.15; Ru -1.49 1.97 -4.15; Al 0.00 3.75 -3.08; Ru -1.49 -0.15 4.63; Ru 1.49 -0.15 4.63; Ru 4.47 0.65 1.83; Al 0.00 -2.75 -4.09; Al 0.00 0.03 -4.99; Ru -4.47 -2.11 0.75; Ru 1.49 -2.96 3.82; Ru -1.49 -2.96 3.82; Al 3.00 1.77 3.78; Al -3.00 1.77 3.78; Al -3.00 -3.84 2.10; Al 3.00 -3.84 2.10; Ru 4.47 2.74 -1.04; Ru 4.47 -0.88 -3.04; Al 2.99 -4.64 -0.42; Al -2.99 -4.64 -0.42; Al 2.99 3.74 -3.09; Al -2.99 3.74 -3.09; Al 2.98 -2.74 -4.08; Al -2.99 -2.74 -4.08; Al 2.98 0.03 -5.00; Al -2.98 0.03 -5.00; Al 0.00 -1.98 5.69; Ru 4.47 -3.81 -2.20; Ru 4.47 3.61 2.71; Ru 1.49 -1.82 -5.95; Ru -1.49 -1.82 -5.95; Ru 4.47 1.96 -4.15; Ru 1.49 2.70 5.64; Ru -1.50 2.70 5.64; Ru 4.47 -0.15 4.63; Al 0.00 4.55 4.69; Al 0.00 0.78 6.51; Ru 4.47 -2.96 3.84; Al 0.00 2.94 -6.01; Al 2.98 -1.98 5.69; Al -2.98 -1.98 5.69; Ru 1.49 -4.67 -4.97; Ru -1.49 -4.67 -4.97; Ru 1.49 1.01 -6.89; Ru -1.49 1.01 -6.89; Al 2.98 4.55 4.69; Al -2.98 4.55 4.69; Al 2.98 0.77 6.52; Al -2.98 0.77 6.52; Al 2.98 2.94 -6.02; Al -2.99 2.94 -6.02; Ru 4.47 -1.82 -5.95; Ru 4.47 2.70 5.65; Ru 1.49 -1.05 7.56; Ru -1.49 -1.05 7.56; Ru 1.49 -3.90 6.58; Al 0.00 -3.74 -6.83; Ru -1.49 -3.90 6.58; Al 0.00 -0.83 -7.84; Ru 4.47 -4.67 -4.97; Ru 4.47 1.01 -6.89; Al 2.98 -3.74 -6.83; Al -2.99 -3.74 -6.83; Al 0.00 3.68 7.54; Al 2.98 -0.83 -7.84; Al -2.99 -0.83 -7.84; Ru 1.49 1.75 8.39; Ru -1.49 1.75 8.39; Ru 4.47 -1.05 7.55; Ru 4.47 -3.90 6.58; Al 2.98 3.69 7.54; Al -2.98 3.69 7.54; Ru 1.49 3.86 -7.89; Ru -1.49 3.86 -7.89; Al 0.00 -2.98 8.45; Al 0.00 1.95 -8.76; Ru 1.49 -2.76 -8.69; Ru -1.49 -2.76 -8.69; Al 2.98 -2.97 8.44; Al -2.98 -2.97 8.44; Al 0.00 -0.03 9.44; Al 2.98 1.95 -8.76; Al -2.98 1.95 -8.76; Ru 4.47 1.75 8.39; Ru 4.47 3.86 -7.90; Al 2.98 -0.03 9.44; Al -2.98 -0.03 9.44; Ru 1.49 0.10 -9.84; Ru -1.49 0.10 -9.84; Ru 4.47 -2.76 -8.69; Al 0.00 2.63 10.16; Al 0.00 -1.88 -10.42; Ru 1.49 -1.91 10.32; Ru -1.49 -1.91 10.32; Ru 1.49 4.59 9.50; Ru -1.49 4.59 9.50; Al 0.00 -4.54 -9.75; Ru 4.47 0.10 -9.84; Al 2.98 2.63 10.16; Al -2.99 2.63 10.16; Al 2.98 -1.88 -10.42; Al -2.99 -1.88 -10.42; Al 2.98 -4.54 -9.75; Al -2.98 -4.54 -9.75; Ru 1.49 3.06 -10.68; Ru -1.49 3.06 -10.68; Ru 4.47 -1.91 10.32; Ru 4.47 4.59 9.50; Al 0.00 1.24 -11.52; Ru 1.49 0.96 11.49; Ru -1.49 0.96 11.49; Al 0.00 -3.66 11.15; Al 2.98 1.24 -11.52; Al -2.99 1.24 -11.52; Ru 4.47 3.06 -10.68; Al 2.98 -3.66 11.15; Al -2.99 -3.66 11.15; Al 0.00 -1.07 12.10; Ru 4.47 0.96 11.49; Ru 1.49 -3.61 -11.76; Ru -1.49 -3.61 -11.76; Al 2.98 -1.07 12.10; Al -2.99 -1.07 12.10; Ru 0.00 3.68 12.35; Ru 4.47 -3.61 -11.76; Ru 2.98 3.68 12.35; Ru -2.99 3.68 12.35"}, "run_times": ["relaxations with the learned potential PET-MAD, which propose the guest's sites, 3 runs (128 to 156 atoms): 35 to 125 s each on 16 vCPUs (AMD EPYC, Intel Xeon).", "r²SCAN relaxation, 12 runs (128 to 156 atoms): 93 to 372 s each on 8 vCPUs (AMD EPYC).", "r²SCAN single point, with a search for lower electronic states, in the DFT code, 5 runs (128 to 156 atoms): 162 to 1,599 s each on 16 vCPUs (AMD EPYC).", "r²SCAN single point, with a search for lower electronic states, in the DFT code (128 atoms): 38 s on one H100.", "PBEsol stresses of the perfect crystal, for its lattice, in the DFT code (2 atoms): 5 s on 16 vCPUs (AMD EPYC).", "PBEsol single point, with a search for lower electronic states, in the DFT code, 6 runs (128 to 156 atoms): 17 to 104 s each on one H200.", "RPBE stresses of the perfect crystal, for its lattice, in the DFT code (2 atoms): 5 s on 16 vCPUs (AMD EPYC).", "RPBE single point, with a search for lower electronic states, in the DFT code, 4 runs (128 to 156 atoms): 21 to 67 s each on one H200.", "RPBE single point, with a search for lower electronic states, in the DFT code, 2 runs (128 to 156 atoms): 20 to 21 s each on one H100.", "r²SCAN single point, with a search for lower electronic states, in the DFT code, 8 runs (156 atoms): 35 to 248 s each on one H200.", "r²SCAN relaxation, in which at least one calculation stopped for want of memory: 240 s on 8 vCPUs (AMD EPYC).", "r²SCAN relaxation (156 atoms): 448 s on 16 vCPUs (AMD EPYC).", "r²SCAN relaxation, 5 runs (156 atoms): 24 to 37 s each on one H200.", "r²SCAN single point, with a search for lower electronic states, in the DFT code (156 atoms): 3,758 s on 32 vCPUs (AMD EPYC)."]}